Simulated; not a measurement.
{"formula": "V12GaAs3", "space_group": "Pmmm", "property": "relaxed structure and formation energy", "method": {"name": "r²SCAN", "program": "dft", "known_error": "On alloys and other crystals with few anions or none in our tests, it missed measured formation enthalpies by 0.05 eV per atom and volumes by 1.5% on average. Its competing phases and elements may have used any of our builds. Put on one zero, their energies agreed within 0.13 meV per atom in nine of ten, but about one magnetic run in fifty ended in another state."}, "notes": ["A learned potential took the relaxation's first steps, and DFT finished it. No distortion of lower symmetry was looked for, except any that an order of spins or orbitals brings, so the crystal may be unstable against one.", "The hull is built from a list of measured and predicted phases of these elements, in the same method. Most of those were relaxed by a learned potential and then loosely by DFT, which in a few left the potential's cell as it was.", "In our tests the cohesive energies of 22 transition metals missed by 0.4 eV per atom on average, and a compound carries its elements' errors in proportion.", "The states at the Fermi level are averaged over about 0.1 eV.", "A label such as V1 counts that element's sites, in the structure's order.", "Our list of phases has no other structure of this formula, so none was compared."], "values": {"formation_energy_eV_per_atom": -0.451, "energy_above_hull_meV_per_atom": 13, "cohesive_energy_eV_per_atom": 4.67, "band_gap_eV": 0.0, "states_at_fermi_level_per_eV_per_atom": 1.01, "unenhanced_sommerfeld_coefficient_mJ_per_K2_per_mol_of_atoms": 2.38, "density_g_per_cm3": 7.15, "volume_Å3_per_atom": 13.14, "magnetic_order": "none", "dimensions_of_bonding": 3, "is_polar": false, "nearest_neighbours_Å": {"V–V": 2.34, "V–As": 2.62, "V–Ga": 2.64}, "neighbours": {"V1 and V3": "10 V (2 at 2.34 to 2.38 and 8 at 2.89 to 2.91 Å), 2 As at 2.63 Å and 2 Ga at 2.64 Å", "V2 and V4": "10 V (2 at 2.34 to 2.38 and 8 at 2.87 to 2.89 Å) and 4 As at 2.64 Å", "V5": "10 V (2 at 2.34 to 2.39 and 8 at 2.87 to 2.91 Å), 3 As (1 at 2.62 and 2 at 2.63 Å) and 1 Ga at 2.66 Å", "Ga": "12 V (8 at 2.64 and 4 at 2.66 Å) [icosahedron]", "As1 and As2": "12 V at 2.62 to 2.64 Å [AsV₁₂ icosahedron]"}, "lowest_mixture_of_other_formulas": [{"formula": "V3As", "space_group": "Pm-3n", "share_of_atoms": 0.75, "formation_energy_eV_per_atom": -0.527, "structure_is_from": "the Materials Project"}, {"formula": "V3Ga", "space_group": "Fm-3m", "share_of_atoms": 0.25, "formation_energy_eV_per_atom": -0.278, "structure_is_from": "our own calculations"}], "energy_above_that_mixture_meV_per_atom": 13}, "structure": {"cell": {"a": 4.721, "b": 4.722, "c": 9.432}, "sites": [["V", "2i", 0.2481, 0, 0], ["V", "2j", 0.2483, 0, 0.5], ["V", "2r", 0, 0.5, 0.1261], ["V", "2r", 0, 0.5, 0.3739], ["V", "4v", 0.5, 0.2473, 0.2523], ["Ga", "1f", 0.5, 0.5, 0], ["As", "1h", 0.5, 0.5, 0.5], ["As", "2q", 0, 0, 0.2498]], "relaxed_in": "r²SCAN", "before_relaxation": {"source": "a guess, made by putting other elements into another crystal's structure, and relaxing or resizing it with learned potentials", "space_group": "Pmmm", "cell": {"a": 4.727, "b": 4.73, "c": 9.44}, "sites": [["V", "2i", 0.2474, 0, 0], ["V", "2j", 0.2504, 0, 0.5], ["V", "2r", 0, 0.5, 0.1257], ["V", "2r", 0, 0.5, 0.3747], ["V", "4v", 0.5, 0.2486, 0.2516], ["Ga", "1f", 0.5, 0.5, 0], ["As", "1h", 0.5, 0.5, 0.5], ["As", "2q", 0, 0, 0.2494]]}}, "notes_on_the_results": {"notes": ["Through their 2 As, V1 and V3 each share an edge with 1 V, and corners with 20 V (V–As–V 67 to 180°). Through their 4 As, V2 and V4 each share edges with 10 V, and corners with 24 V (V–As–V 113 to 180°). Through its 3 As, V5 shares edges with 5 V, and corners with 23 V (V–As–V 54 to 180°). That count leaves out Ga.", "The formation energy is relative to bcc V, α-Ga and black As (not its usual form).", "The relaxed crystal is itself among the listed phases, one built by analogy with a form of V₁₂GaGe₃.", "No lower state came from starting with parallel or opposed spins."]}, "run_times": {"relaxation_and_ground_state": ["The learned potential PET-OMat, first guess at the structure, which DFT may not use (16 atoms): 7 s on 4 vCPUs (AMD EPYC).", "r²SCAN single point, 3 runs (16 atoms): from 18 s (144 k-points, light settings) to 21 s (48 k-points, spin-polarised) on 4 vCPUs (Intel Xeon), summing to 59 s.", "r²SCAN single point, 19 runs: from 6 s (16 atoms, 144 k-points, spin-polarised, light settings) to 46 s (32 atoms, 72 k-points, spin-polarised, light settings) on 16 vCPUs, summing to 4.5 min.", "r²SCAN relaxation (16 atoms, 180 k-points, 5 steps): 13 s on 16 vCPUs (Intel Xeon).", "r²SCAN single point with band energies (16 atoms, 216 k-points, bands at 207 k-points): 10 s on 16 vCPUs (AMD EPYC).", "Together these used 83 vCPU-minutes."]}}